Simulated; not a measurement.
{"formula": "LaWBO6", "space_group": "P2_1", "property": "Bader charges", "method": {"name": "r²SCAN, with Bader's analysis of the density", "program": "our DFT code", "known_error": "In our tests on over 100 crystals, our DFT code's and VASP's mean charges of an element differed by 0.01 e in the median, and by about 0.3 e at most, in perchlorates, where our DFT code's match a calculation with all the electrons."}, "notes": ["Sites are numbered by element in the order of the structure's list, and are given only where an element's atoms differ by 0.05 e or more.", "A Bader charge is not an oxidation state: in a salt it's usually smaller, and in an alloy it also counts how the atoms share the space.", "Our own script averages the atoms' charges, and gives any maximum of the density on a bond between two like atoms of a non-metal or metalloid to those atoms.", "The values leave out spin–orbit coupling.", "The remaining notes are on the crystal's structure and ground state.", "In a wide-gap oxide of Ti, V, Nb, Ta, Mo or W, the gap in r²SCAN is typically 0 to 15% below the measured edge of absorption, by our tests."], "structure": {"cell": {"a": 6.033, "b": 4.103, "c": 9.465, "beta": 99.82}, "sites": [["La", "2a", 0.1425, 0, 0.1981], ["W", "2a", 0.2878, 0.9366, 0.6449], ["B", "2a", 0.3838, 0.4169, 0.0015], ["O", "2a", 0.0596, 0.0123, 0.7455], ["O", "2a", 0.1756, 0.5175, 0.0043], ["O", "2a", 0.2322, 0.0145, 0.4586], ["O", "2a", 0.2812, 0.5054, 0.6591], ["O", "2a", 0.4273, 0.5183, 0.2691], ["O", "2a", 0.436, 0.0917, 0.0331]], "relaxed_in": "r²SCAN", "starting_structure": "a calculated one from the Materials Project"}, "values": {"mean_charges_e": {"La": 2.32, "W": 3.02, "B": 2.43, "O": -1.3}, "charges_of_unlike_sites_e": {"O1": -1.19, "O2": -1.56, "O3": -1.1, "O4": -1.12, "O5": -1.16, "O6": -1.65}, "mean_basin_volumes_Å3": {"La": 17.6, "W": 10.4, "B": 1.4, "O": 14.3}}, "ground_state": {"method": "r²SCAN", "program": "our DFT code", "energy_above_hull_meV_per_atom": 3, "magnetic_order": "none"}, "run_times": {"this_property": ["Our DFT code, r²SCAN single point with Bader charges (18 atoms, 168 k-points): 16 s on 16 vCPUs (AMD EPYC)."]}}